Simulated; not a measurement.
{"formula": "Rb2Si2S5", "space_group": "C2/c", "property": "Bader charges", "method": {"name": "r²SCAN+rVV10, with Bader's analysis of the density", "program": "our DFT code", "known_error": "In our tests on over 100 crystals, our DFT code's and VASP's mean charges of an element differed by 0.01 e in the median, and by about 0.3 e at most, in perchlorates, where our DFT code's match a calculation with all the electrons."}, "notes": ["A Bader charge is not an oxidation state: in a salt it's usually smaller, and in an alloy it also counts how the atoms share the space.", "Our own script averages the atoms' charges, and gives any maximum of the density on a bond between two like atoms of a non-metal or metalloid to those atoms.", "The remaining notes are on the crystal's structure and ground state.", "The gap in r²SCAN+rVV10 is typically 20 to 30% too narrow, by our tests."], "values": {"mean_charges_e": {"Rb": 0.84, "Si": 2.69, "S": -1.41}, "mean_basin_volumes_Å3": {"Rb": 28.2, "Si": 5.7, "S": 35.6}}, "structure": {"cell": {"a": 15.058, "b": 15.126, "c": 9.01, "beta": 106.72}, "sites": [["Rb", "8f", 0.1345, 0.071, 0.1381], ["Rb", "8f", 0.1547, 0.3635, 0.3743], ["Si", "8f", 0.0646, 0.2054, 0.6181], ["Si", "8f", 0.1057, 0.3718, 0.9005], ["S", "4e", 0, 0.5464, 0.25], ["S", "4e", 0, 0.8797, 0.25], ["S", "8f", 0.0423, 0.2856, 0.0324], ["S", "8f", 0.117, 0.1298, 0.4764], ["S", "8f", 0.1699, 0.2876, 0.7649], ["S", "8f", 0.2046, 0.4454, 0.0505]], "relaxed_in": "r²SCAN+rVV10", "starting_structure": "a calculated one from the Materials Cloud three-dimensional crystals database, as copied in the data set Massive Atomic Diversity"}, "ground_state": {"method": "r²SCAN+rVV10", "program": "our DFT code", "energy_above_hull_meV_per_atom": 0, "magnetic_order": "none"}, "run_times": {"this_property": ["Our DFT code, r²SCAN+rVV10 single point with Bader charges (36 atoms, 48 k-points): 35 s on 16 vCPUs (AMD EPYC)."]}}